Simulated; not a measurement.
{"formula": "Nb5MnRu6", "space_group": "Immm", "property": "altermagnetism and spin splitting", "method": {"name": "r²SCAN", "program": "dft", "known_error": "Its classing of a given order agreed with a second analysis for all 137 antiferromagnets in our tests, so it is as sure as the calculated order and structure."}, "notes": ["The remaining notes are on the crystal's structure and ground state.", "r²SCAN can give a metal moments that are too large, or that the real one lacks, and can choose the wrong order."], "structure": {"cell": {"a": 4.396, "b": 6.427, "c": 13.136}, "sites": [["Nb", "2a", 0, 0, 0], ["Nb", "4i", 0, 0, 0.3357], ["Nb", "4j", 0.5, 0, 0.1577], ["Mn", "2d", 0.5, 0, 0.5], ["Ru", "4h", 0, 0.2407, 0.5], ["Ru", "8l", 0, 0.2557, 0.17]], "relaxed_in": "r²SCAN", "starting_structure": "a calculated one from the Alexandria database"}, "values": {"is_altermagnet": false, "largest_spin_moment_within_a_sphere_μB": 3.96}, "ground_state": {"method": "r²SCAN", "program": "dft", "energy_above_hull_meV_per_atom": 20, "magnetic_order": "antiferromagnetic"}, "notes_on_the_results": {"notes": ["In the calculated order, spins are parallel out to 6.43 Å, and opposed in all of the Mn–Mn pairs at 7.64 Å and in none at 7.79 Å. The real crystal's pattern can be another.", "It isn't an altermagnet, since a translation takes one spin's atoms to the other's, which makes the two spins' bands the same at every k-point. None of the orders that were searched is one."]}}